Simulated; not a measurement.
{"formula": "CaZrO3", "space_group": "R-3c", "property": "surface energy and band edges", "of": {"face": "(0 1 -1 2)", "terminations": ["CaO, with O at 1.63 Å beneath it as cut", "O, with Zr at 0.39 Å beneath it as cut"]}, "method": {"name": "r²SCAN on a slab", "program": "dft"}, "notes": ["The cut breaks 18.4 Ca–O (2.30 to 2.91 Å) and 6.1 Zr–O (2.09 Å) bonds per nm², for the two new faces together.", "The slab's two sides differ, so its energy and stress are their means, and any pair of numbers is in the order of the terminations.", "The slab is bare and stoichiometric. A learned potential (PET-OMat) chose its cut and starting positions, from which r²SCAN relaxed it, with its middle held.", "The remaining notes are on the crystal's structure and ground state.", "The gap in r²SCAN is typically 20 to 30% too narrow, by our tests."], "caution": "Some of these results are doubtful; see the notes after them.", "structure": {"cell": {"a": 5.706, "c": 13.996}, "sites": [["Ca", "6a", 0, 0, 0.25], ["Zr", "6b", 0, 0, 0], ["O", "18e", 0.4031, 0, 0.25]], "relaxed_in": "r²SCAN", "starting_structure": "a calculated one from the Open Quantum Materials Database", "slab": {"atoms": 50, "thickness_A": 20.2, "surface_cell": {"a": 5.71, "b": 5.71, "gamma": 90.0}}}, "values": {"mean_surface_energy_J_per_m2": null, "ionisation_energy_eV": null, "electron_affinity_eV": null}, "ground_state": {"method": "r²SCAN", "program": "dft", "energy_above_hull_meV_per_atom": 35, "magnetic_order": "none"}, "notes_on_the_results": {"notes": ["More than 3.5 Å below the face, neighbouring atoms move 0.7 Å against each other as the slab relaxes, so it may no longer be a piece of this crystal. So its figures are unreliable, and none is given as a value.", "The remaining notes are on the crystal's structure and ground state.", "The crystal lies 35 meV per atom above another structure of this formula, a measured one (COD 1532747) in space group Pnma."], "on_the_method": {"known_error": "None applies, since it gives no value."}}, "run_times": {"this_property": ["The learned potential PET-OMat, first guess at the structure, which DFT may not use (10 atoms): 15 s on 4 vCPUs (Intel Xeon).", "The learned potential PET-OMat, screening and relaxations of candidate slabs, 3 runs (at most 128 atoms): from 47 s (1 face) to 10 min (14 faces) on 16 vCPUs (AMD EPYC), summing to 13 min.", "r²SCAN single point, 10 runs (cell with vacuum): from 18 s (40 atoms, 12 k-points) to 94 s (100 atoms, 12 k-points) on 16 vCPUs (Intel Xeon), summing to 7.5 min.", "r²SCAN single point, 7 runs: from 7 s (10 atoms, 96 k-points) to 50 s (30 atoms, 16 k-points, cell with vacuum) on 4 vCPUs (Intel Xeon), summing to 2.9 min.", "r²SCAN relaxation in a fixed cell, 8 runs (cell with vacuum): from 13 s (30 atoms, 9 k-points, 6 steps) to 2.4 min (100 atoms, 6 k-points, 9 steps) on 16 vCPUs (Intel Xeon), summing to 5.5 min.", "r²SCAN single point with band energies, 4 runs (cell with vacuum): from 74 s (60 atoms, 12 k-points, bands at 22 k-points) to 3.3 min (50 atoms, 16 k-points, bands at 28 k-points) on 16 vCPUs (Intel Xeon), summing to 7.6 min.", "r²SCAN single point with band energies, 2 runs (10 atoms, bands at 1 k-point): 6 s (4×4×4 k-mesh) and 7 s (50 k-points) on 4 vCPUs (Intel Xeon).", "HSE06 single point with band energies (10 atoms, 50 k-points, bands at 1 k-point): 8 s on 16 vCPUs (Intel Xeon).", "HSE06 single point, 3 runs (cell with vacuum): from 31 s (30 atoms, 9 k-points) to 4.3 min (60 atoms, 6 k-points) on 16 vCPUs (Intel Xeon), summing to 5.9 min.", "Together these used 11 vCPU-hours.", "These runs were for 4 cuts of its faces together."]}}